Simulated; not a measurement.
{"formula": "Pd2ZnAl", "space_group": "P4/mmm", "property": "Bader charges", "method": {"name": "r²SCAN, with Bader's analysis of the density", "program": "our DFT code", "known_error": "In our tests on over 100 crystals, our DFT code's and VASP's mean charges of an element differed by 0.01 e in the median, and by about 0.3 e at most, in perchlorates, where our DFT code's match a calculation with all the electrons."}, "notes": ["A Bader charge is not an oxidation state: in a salt it's usually smaller, and in an alloy it also counts how the atoms share the space.", "Our own script averages the atoms' charges, and gives any maximum of the density on a bond between two like atoms of a non-metal or metalloid to those atoms.", "Electrons between the atoms, as in an electride, count as an atom's unless the density has a maximum there."], "structure": {"cell": {"a": 3.019, "c": 6.172}, "sites": [["Pd", "2g", 0, 0, 0.2574], ["Zn", "1c", 0.5, 0.5, 0], ["Al", "1d", 0.5, 0.5, 0.5]], "relaxed_in": "r²SCAN", "starting_structure": "a calculated one from the Alexandria database"}, "values": {"mean_charges_e": {"Pd": -1.18, "Zn": 0.44, "Al": 1.92}, "mean_basin_volumes_Å3": {"Pd": 19.3, "Zn": 11.6, "Al": 6.1}}, "ground_state": {"method": "r²SCAN", "program": "our DFT code", "energy_above_hull_meV_per_atom": 7, "magnetic_order": "none"}, "run_times": {"this_property": ["Our DFT code, r²SCAN single point with Bader charges (4 atoms, 3,600 k-points): 18 s on 4 vCPUs (AMD EPYC)."]}}